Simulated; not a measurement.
{"formula": "Sr2Cu3InGa4", "space_group": "P-4m2", "property": "optical response and colour of a metal", "method": {"name": "r²SCAN", "program": "dft", "known_error": "In our tests on 21 metals, its reflectance near 633 nm missed the measured one by 4 percentage points in the median, but by 19 to 28 in copper, TiN and AuAl₂, and in an earlier test by 38 in VN."}, "notes": ["The spectrum is that of independent particles, without local fields or spin–orbit coupling. The free electrons' damping isn't calculated, but taken as 0.1 eV. The transitions between bands are smeared by 0.1 eV, and their lifetimes, which would smooth peaks and dips, are left out.", "A reflectance is a flat surface's at normal incidence, and the colour is that of its mirror reflection in daylight. They and ε are means over polarisations. The film is free-standing and has that mean ε, and the sunlight is AM1.5G. The sphere is far smaller than the wavelength, and a value for a range is a mean over photon energy. The dip is the lowest clear local minimum from 390 to 750 nm, and its place is only rough.", "r²SCAN puts the filled d bands of Cu too high, so any transitions from them begin too low, in a true metal by some tenths of an eV.", "The lowest plasmon is taken as the first energy at which ε₁ rises through zero with an ε₂ under 2, or under 5 if that zero is sharp. The strongest peak of energy loss can lie far higher. Over 8 eV ε₁ often grazes zero, so the plasmon can be many eV wide, and another zero could have counted. Its energy hasn't been tested against measurement."], "structure": {"cell": {"a": 4.305, "c": 10.743}, "sites": [["Sr", "2g", 0, 0.5, 0.2598], ["Cu", "1a", 0, 0, 0], ["Cu", "2g", 0, 0.5, 0.6201], ["In", "1b", 0.5, 0.5, 0], ["Ga", "1c", 0.5, 0.5, 0.5], ["Ga", "1d", 0, 0, 0.5], ["Ga", "2g", 0, 0.5, 0.8508]], "relaxed_in": "r²SCAN", "starting_structure": "a calculated one from the Alexandria database"}, "values": {"unscreened_plasma_energy_of_free_electrons_eV": 5.29, "least_unscreened_plasma_energy_over_polarisations_eV": 4.29, "polarisation_of_plasmon_and_onset": "across c", "lowest_plasmon_eV": 12.52, "interband_onset_eV": null, "reflectance_percent": {"450 nm": 46, "550 nm": 63, "633 nm": 66, "650 nm": 66}, "permittivity_at_633_nm": {"ε1": -10, "ε2": 15}, "dip_in_reflectance": {"wavelength_nm": 410, "reflectance_percent": 43}, "interband_ε2": {"0.5 eV": 87, "0.75 eV": 40, "1 eV": 27, "1.25 eV": 19, "1.5 eV": 19, "2 eV": 14, "3 eV": 8.5, "5 eV": 5.5}, "plasmonic_quality_−ε1/ε2_at_633_nm": 0.68, "colour_CIELAB": {"L*": 83, "a*": -2, "b*": 14, "C*": 14}, "sunlight_absorbed_by_an_opaque_piece_percent": 33, "daylight_through_a_10_nm_film_percent": 34, "width_of_hyperbolic_range_eV": 0.0, "absorption_of_a_small_sphere_in_water_um2_per_um3": {"400 to 700 nm": 25, "700 to 1350 nm": 5.0}, "mean_interband_ε2_from_800_to_2500_nm": 33}, "ground_state": {"method": "r²SCAN", "program": "dft", "energy_above_hull_meV_per_atom": 65, "magnetic_order": "none"}, "notes_on_the_results": {"notes": ["The free electrons' plasma energy is 5.29 eV (5.7 across c and 4.3 along c). The plasmon is given for light polarised across c, where the crystal conducts best. With the transitions between bands, the lowest plasmon lies at 12.52 eV, where that polarisation's ε₁ rises through zero and ε₂, with the free electrons' part, is 0.43.", "Up to 8 eV, the mean ε₂ of the transitions between bands has a local peak of 9.9 at 3.3 eV. For light polarised across c, the ε₂ of the transitions between bands is already over 1 at 0.3 eV, the lowest energy that is looked at, so no onset is given. A clear window, in which it stays under 1 just above the plasmon, is looked for only where the plasmon lies under 5 eV.", "The absorption of a small sphere of it in water has no strong, clear peak between 0.5 and 5 eV, but rises to 96 μm² per μm³ by 5 eV. The sphere's plasmon needs ε₁ near −3.5 and a small ε₂.", "From 2.73 eV to 3.30 eV, ε₁ is negative for one polarisation and positive for another, and that is the widest of several such stretches. But to count as hyperbolic it has to be larger in size than ε₂ in both, and no such range is 0.05 eV wide. Within that stretch it comes nearest at 2.92 eV, where ε is −3.0 + 8.7i across c and 1.9 + 7.4i along c."]}, "run_times": {"this_property": ["r²SCAN single point with independent-particle optics (10 atoms, 294 k-points, 147-point k-mesh for the optics, 142 bands, k·p interpolation between the k-points): 89 s on 4 vCPUs (AMD EPYC)."]}}